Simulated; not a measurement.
{"material": "amorphous Hf₄₁Al₃₉Si₂₀ oxynitride with 45% N", "nominal_atomic_percent": {"Al": 15.77, "Hf": 16.58, "N": 26.81, "O": 32.76, "Si": 8.09}, "how_its_cells_were_made": "The learned potential PET-MAD-S 1.6 cooled 6 melts of about 99 atoms (starting temperature 4100 to 4500 K) at 89 to 99 K/ps, with its pressure corrected to DFT's, to 45% of their starting temperature, and then to 300 K in a few ps. VASP, in r²SCAN+rVV10 without spin, then relaxed each glass's atoms and volume at 0 K. Springs kept the hot anions from pairing. So fast a quench leaves more disorder than a real glass has, and the composition may really crystallise or unmix.", "cell": "Number 1 of 6. One cell's values scatter about the glass's.", "atoms_in_the_cell": {"Al": 16, "Hf": 16, "N": 26, "O": 33, "Si": 8}, "structure": {"method": "A learned potential's quench, last relaxed in r²SCAN+rVV10 by our DFT code.", "cubic_cell_side_angstrom": 10.382, "positions_angstrom": {"Al": [[7.54, 10.24, 7.83], [2.03, 1.63, 6.28], [9.96, 7.63, 8.31], [1.47, 2.34, 3.74], [1.84, 2.89, 0.89], [10.11, 10.18, 3.99], [2.81, 1.08, 8.96], [5.86, 1.37, 9.85], [0.22, 3.71, 5.85], [4.64, 2.32, 2.32], [9.3, 2.84, 2.66], [0.0, 5.41, 3.21], [2.13, 0.36, 1.85], [2.39, 9.11, 6.99], [8.98, 0.67, 0.11], [2.77, 5.01, 4.06]], "Hf": [[8.15, 2.3, 5.61], [1.77, 6.28, 6.65], [4.41, 5.05, 1.61], [4.4, 6.59, 9.26], [1.32, 5.92, 0.6], [4.57, 8.07, 1.84], [6.2, 4.33, 3.91], [7.57, 5.26, 1.08], [4.19, 10.29, 4.23], [7.16, 7.67, 3.42], [1.76, 8.16, 3.42], [7.01, 0.55, 2.55], [7.23, 8.6, 10.37], [9.65, 3.62, 8.49], [7.35, 7.18, 7.06], [5.0, 2.12, 7.12]], "N": [[10.17, 2.02, 6.72], [6.44, 9.09, 1.96], [0.44, 7.11, 2.13], [5.81, 2.9, 8.83], [3.38, 6.71, 3.25], [5.27, 8.4, 4.19], [5.93, 5.68, 7.83], [1.18, 3.95, 9.9], [1.64, 0.26, 7.71], [2.8, 8.44, 5.3], [5.6, 1.25, 3.77], [5.2, 8.36, 10.06], [6.32, 8.91, 7.58], [0.85, 4.56, 7.35], [3.83, 5.9, 5.73], [4.56, 0.48, 8.77], [9.47, 6.8, 6.74], [5.68, 5.34, 10.33], [5.63, 3.6, 5.87], [3.23, 9.4, 2.43], [6.09, 6.06, 2.59], [3.28, 6.51, 0.57], [2.9, 2.64, 7.87], [8.1, 4.44, 9.5], [8.2, 7.17, 1.28], [7.39, 0.26, 9.66]], "O": [[8.77, 0.94, 4.17], [0.77, 9.86, 2.55], [7.84, 3.24, 3.82], [1.13, 0.86, 4.72], [9.47, 9.35, 0.47], [5.54, 1.24, 1.18], [8.78, 3.98, 6.55], [3.66, 0.83, 5.97], [2.94, 5.47, 8.29], [4.17, 4.0, 3.48], [8.25, 7.61, 8.87], [1.2, 5.82, 4.7], [3.59, 3.25, 1.04], [6.48, 6.01, 5.33], [8.54, 1.64, 1.52], [9.06, 6.4, 4.03], [8.86, 9.05, 2.97], [0.33, 6.83, 9.66], [1.68, 4.64, 2.46], [7.92, 8.26, 5.31], [1.21, 7.94, 7.57], [3.0, 1.56, 2.95], [9.31, 9.87, 7.65], [2.17, 1.14, 0.24], [0.14, 8.6, 4.82], [0.67, 2.2, 2.11], [9.94, 1.53, 9.24], [3.71, 8.35, 7.96], [9.31, 4.52, 1.95], [2.05, 3.24, 5.2], [10.26, 3.5, 4.11], [6.99, 1.2, 6.8], [6.07, 3.61, 1.98]], "Si": [[2.1, 4.03, 8.42], [4.97, 9.24, 8.56], [6.43, 4.45, 9.04], [5.34, 5.22, 6.3], [9.53, 8.19, 1.68], [10.38, 0.72, 7.79], [4.04, 7.36, 4.75], [9.38, 7.48, 5.24]]}}, "density": {"method": "The volume that VASP's r²SCAN+rVV10 gave after the learned potential's quench.", "known_error": "It was 4% from the measured density (root mean square) in 45 oxide glasses and dense films.", "g_per_cm3": 6.54}, "thermal_conductivity": {"method": "Calculated by the harmonic theory of Allen and Feldman, in r²SCAN+rVV10 without spin, by our plane-wave PAW DFT code. That relaxed the cell's atoms again at its volume, to 0.003 eV/Å, and found its force constants by perturbation theory, at 500 eV and Γ. They were interpolated to 4×4×4 wavevectors, with the long-ranged forces of the Born charges. A mode's diffusivity sums its couplings to the others by the heat flux, and we gave that sum's delta function a Gaussian's standard deviation of 1.4 meV, which is four spacings of the lower half of the modes. The modes have Bose–Einstein statistics, and the structure is frozen at every temperature. Anharmonicity, the long free paths of sound waves, any electrons' heat and a film's interfaces are left out.", "known_error": "It usually reads low, and it failed its check on films. For about 55 bulk oxide glasses at room temperature, it gave a median 0.8 of the measured value, and 0.65 to 1.1 for eight in ten. About a quarter of those were measured as diffusivities, which we multiplied by our own heat capacities. For 19 oxide and nitride films the median was 0.8 too, but that range was 0.5 to 1.6, and it predicted the changes between one laboratory's films no better than assuming none. In–Zn and In–Ga–Zn oxides read 0.45 to 0.75, and no oxide of Hf or Zr could be checked. Other temperatures are nearly unchecked, and the cold values can be much lower still, as Si₃N₄'s was at 100 K.", "cautions": ["Some of these results are doubtful; see the notes after them."], "at_300_k_w_per_m_k": 0.884, "along_x_y_and_z_at_300_k_w_per_m_k": [0.869, 0.864, 0.919], "by_temperature_w_per_m_k": {"100 K": 0.367, "150 K": 0.543, "200 K": 0.688, "250 K": 0.8, "300 K": 0.884, "400 K": 0.994, "500 K": 1.06, "600 K": 1.1}, "notes_on_the_results": {"cautions": ["In this cell, some interpolated modes away from Γ are imaginary, and are left out."]}}, "dielectric_response": {"method": "Perturbation theory in r²SCAN+rVV10 by our DFT code, on a shifted 2×2×2 mesh, with the ions' part from the harmonic modes at Γ. One soft mode can dominate that part in a cell.", "known_error": "These weren't themselves checked against measurements. In 356 oxide cells both constants were a median 2% above those of a method in VASP, whose static constant erred by about 25% against measured oxides. That one was 1.6 to 1.8 times too high for five of nine films with much La or Zr, and only 0.4 to 0.6 of the four highest measured constants, those of Nb₂O₅, SrTa₂O₆, LaLuO₃ and a bismuth borate.", "electronic_dielectric_constant": 4.51, "static_dielectric_constant": 19.3, "mean_born_charges_e": {"Al": 3.03, "Hf": 4.53, "N": -2.74, "O": -2.28, "Si": 3.17}}, "run_times": ["r²SCAN+rVV10 relaxation, perturbation theory with a field and Allen–Feldman sums in our DFT code (99 atoms): 501 s on 16 vCPUs (AMD EPYC)."]}